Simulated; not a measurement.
{"formula": "Rb2SbB3O8", "space_group": "P2_1/c", "property": "point defect", "of": {"defect": "Sb vacancy"}, "method": {"name": "r²SCAN supercell at one k-point, searched from several starting structures in PBEsol, corrected for its size, and set against HSE06's band edges", "program": "VASP 6.6.1, with our DFT code for the band edges and the permittivity, and pydefect 0.10.1 for the correction"}, "notes": ["Charges from +3 to −5 were calculated, in a supercell of 112 atoms whose images lie 11.5 Å apart. There, at one mean-value k-point, away from Γ, VASP relaxed 86 defect structures with PBEsol, and then, with r²SCAN, the best at each charge that the defect held. A relaxation stops, often at its first step in the second functional, once it is predicted to gain under 4 meV more in the first or 8 meV in the second, and that gain is counted. One that runs out of steps may have up to 50 meV left. The size correction (after Kumagai and Oba) uses a static permittivity of 6.2 to 7.1 by axis.", "Only the nearest neighbours are listed, so longer bonds may be left out.", "The remaining notes are on the crystal's structure and ground state.", "The gap in r²SCAN is typically 20 to 30% too narrow, by our tests."], "caution": "Some of these results are doubtful; see the notes after them.", "structure": {"cell": {"a": 5.97, "b": 11.368, "c": 11.376, "beta": 103.67}, "sites": [["Rb", "4e", 0.2103, 0.0995, 0.416], ["Rb", "4e", 0.2504, 0.0977, 0.0175], ["Sb", "4e", 0.3695, 0.6902, 0.7193], ["B", "4e", 0.0989, 0.1666, 0.7073], ["B", "4e", 0.2423, 0.7405, 0.4468], ["B", "4e", 0.3332, 0.5237, 0.2046], ["O", "4e", 0.0155, 0.736, 0.9015], ["O", "4e", 0.0479, 0.6526, 0.7068], ["O", "4e", 0.1507, 0.0499, 0.6631], ["O", "4e", 0.2907, 0.641, 0.1806], ["O", "4e", 0.3094, 0.2276, 0.7701], ["O", "4e", 0.3078, 0.6614, 0.5416], ["O", "4e", 0.4159, 0.7153, 0.8979], ["O", "4e", 0.4506, 0.5175, 0.7403]], "relaxed_in": "r²SCAN", "starting_structure": "a measured one from the Crystallography Open Database"}, "values": {"stable_charges": null, "transition_levels": null, "formation_energy_with_fermi_level_at_valence_band_top_eV": null, "formation_energy_with_fermi_level_in_mid_gap_eV": null}, "ground_state": {"method": "r²SCAN", "program": "our DFT code", "energy_above_hull_meV_per_atom": 0, "magnetic_order": "none"}, "notes_on_the_results": {"notes": ["The band edges are HSE06's, by our DFT code, 5.7 eV apart. Aligned by the mean electrostatic potential, HSE06's valence-band top lies 0.85 eV below r²SCAN's, and its conduction-band bottom 0.36 eV above r²SCAN's, whose gap is 4.46 eV with the supercell's settings. These values leave out spin–orbit coupling, which hardly changes the ground state's gap. Unless it is said below, a deep level stays put while those edges move, so its depth changes by that edge's shift.", "The defect's levels aren't settled, since at a charge of +3, −1, −2, −3 and −4 a run didn't finish or didn't settle, and at a charge of +2, +1 and −5 the whole cell rearranged. Started from the same rearrangement, the perfect supercell gains nothing that matters in PBEsol, so the rearrangement is the defect's own, and reaches too far for this cell.", "The study goes on without counting those runs of the defect, so none of the numbers below is settled. That leaves no calculated state at a charge of −5, though one there may be stable. It may lie far lower, so any formation energy below may be far too high, and any charge beyond those that were calculated is a guess. As the Fermi level rises through the gap, the defect's charge goes from +2 to +1, then −1, then −2, then −3, then −4. (+2/+1) lies 0.95 eV above the valence-band top and 4.72 eV below the conduction-band bottom. (+1/−1) lies 2.27 eV above the valence-band top and 3.40 eV below the conduction-band bottom. It takes more than one electron at once, but there the charge 0 lies 0.04 eV higher, so near that a negative U isn't shown. (−1/−2) lies 2.79 eV above the valence-band top and 2.88 eV below the conduction-band bottom. (−2/−3) lies 4.08 eV above the valence-band top and 1.59 eV below the conduction-band bottom. (−3/−4) lies 5.61 eV above the valence-band top and 0.06 eV below the conduction-band bottom.", "At a charge of −4, with one unpaired electron and 64% of the atoms' spin on one Sb and two O, one Rb atom nearby moves 3.0 Å towards the site, and then has 8 O at 2.75 to 3.18 Å and 3 B at 3.14 to 3.21 Å, and two O have formed a bond of 1.49 Å. At a charge of −3, one Rb atom nearby moves 3.1 Å towards the site, and then has 5 O at 2.58 to 2.99 Å and 1 B at 2.93 Å, and two O have formed a bond of 1.48 Å. At a charge of −2, with one unpaired electron and 88% of the atoms' spin on two O, one Rb atom nearby moves 2.9 Å towards the site, and then has 8 O at 2.70 to 3.25 Å and 2 B at 2.91 to 3.23 Å, and two O have formed a bond of 1.34 Å. At a charge of −1, one O atom nearby moves 1.1 Å away from the site, and then has 1 B at 1.30 Å, while 6 other O atoms move 0.5 to 0.9 Å, and 4 atoms have between them formed 2 O–O bonds of 1.48 Å. At a charge of +1, one O atom nearby moves 2.3 Å, into the empty site, and then has 2 O at 1.33 to 1.55 Å, while 2 other O atoms move 1.4 to 1.6 Å, and 4 atoms have between them formed 3 O–O bonds of 1.33 to 1.55 Å.", "Formation energy, not settled: 6.84 eV with the Fermi level in mid-gap (4.23 eV at the valence-band top and −0.48 eV at the conduction-band bottom), under the conditions of growth that favour the defect most, with a chemical potential, counted from the element at 0 K, of −3.09 eV for Sb, in equilibrium with O₂ gas at 1000 K and 1 bar, solid Rb₂B₄O₇ from the Materials Project and solid RbBO₂ from the Materials Project. Under the conditions that favour it least, it costs 2.80 eV more. Where the energy is below zero, the defect would form until it had moved the Fermi level.", "At a charge of −1 the defect can capture an electron from the conduction-band bottom, which frees 2.88 eV. Its luminescence isn't settled, since with the atoms held the charge of −2 didn't stay on the defect, so these numbers are only for information. The atoms then rearrange, by 33.7 amu^½ Å in mass-weighted distance, and give 3.64 eV to phonons, which is more than that, so it gives off no light. Of that relaxation, 0.53 eV is the correction for the cell's size, mostly for the ions' polarisation beyond it. The motion and its forces are only those within the cell. An atom moves by 1.5 Å or more, so that distance is too long if a like site lies nearer. By the forces that set off that motion, the phonons' mean energy is 16 meV, and so the Huang–Rhys factor is 222. The two states' parabolas cross 0.04 eV up, which is the classical barrier to capture without light. Any error in HSE06's gap passes into these energies.", "At a charge of +3, +2, +1, 0, −1, −2, −3, −4 and −5 at least one starting structure didn't settle, or rearranged the whole cell, and is left out. At a charge of −3 or above, the vacancy's holes can bond the anions around it in many ways. So further starting structures brought those anions together, or moved one towards the empty site. The most promising new structures, if any, were also relaxed in r²SCAN, and count where it finds them clearly lower. A still lower one isn't ruled out. That near the conduction-band bottom, and at so high a charge, (−3/−4) may not lie in the gap at all, given the error of the correction for the cell's size.", "These further numbers aren't settled. A state at a charge of −5 isn't counted, since the whole cell rearranged. If it is counted, then by r²SCAN's own states, at +3, +2, +1, 0, −1, −2, −3, −4 and −5, (−3/−5) lies 0.07 eV below the conduction-band bottom."], "on_the_method": {"known_error": "This sort of defect wasn't checked systematically, but donors' levels deeper than 0.1 eV were 0.4 eV from measured ones on average, and anion vacancies' 0.6 eV; formation energies were 0.5 eV off for Schottky and Frenkel pairs, nearly all in halides, and a like calculation of neutral oxygen vacancies was 0.8 eV off."}}, "run_times": {"this_property": ["Our DFT code, r²SCAN single point (56 atoms, 16 k-points): 12 s on 16 vCPUs (Intel Xeon).", "Our DFT code, HSE06 single point with band energies (56 atoms, 8 k-points, bands at 1 k-point): 4.4 min on 32 vCPUs (Intel Xeon).", "Our DFT code, r²SCAN single point with band energies (56 atoms, 36 k-points, bands at 4 k-points): 16 s on 16 vCPUs (Intel Xeon).", "Our DFT code, r²SCAN DFPT Γ-point phonons, permittivity and Born charges with their ground state (56 atoms, 16 k-points, further k-points of its own for the field's response): 2.1 min on 16 vCPUs (AMD EPYC).", "pydefect, finite-size charge corrections, 86 runs: 2 to 5 s each on 4 vCPUs, summing to 3.7 min.", "Its runs, timed or not, include those on the perfect crystal, and any on an element, but not those behind its hull of competing phases."]}}